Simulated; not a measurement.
{"material": "amorphous Al₀.₇Y₀.₃O₁.₀₉N₀.₂₇ on GaN", "family": "amorphous insulators on GaN and silicon carbide", "design": {"channel": "GaN", "host": "Al", "guest": "Y", "share": 0.3, "nitrogen": 0.2}, "what": "one periodic stack of amorphous Al₀.₇Y₀.₃O₁.₀₉N₀.₂₇ and GaN(0001), with two interfaces", "formula": "Al37Ga120Y16H18N137O63", "method": "Quenched from the melt with the learned potential PET-MAD, and partly relaxed in r²SCAN with the channel's inner planes held. The barriers use this stack's line-up, HSE06 edges for the channel, and dielectric-dependent PBE0 edges for the vibrating glass. The channel is two mirrored halves, whose backs are capped with hydrogen and face each other across a gap.", "check_against_measurements": {"summary": "Barriers for holes were compared with 18 photoemission values from three groups, mostly of simple oxides on GaN. A change of insulator within one group's values was 0.63 eV off, against 1.03 eV for predicting no change, but among the metal oxides alone it was hardly better than predicting no change. Barriers for electrons failed the same check (1.6 eV off, no better than no change), and oxynitrides, the interface's own dipole and the other properties are unchecked.", "properties": {"barrier for holes": {"bar": "missed, with an error in a change of 0.63 eV, where 0.5 was allowed and predicting no change gives 1.03", "least_change_taken_as_resolved": "0.65 eV"}}, "failed": {"barrier for electrons": "an error in a change of 1.63 eV, against a bar of 0.50 and 1.60 for predicting no change"}}, "known_limit": "Against 12 measured cases on GaN and SiC, ten of this method's conduction edges were within about 0.8 eV, as often high as low. MgO's was about 3 eV too low, and that of an oxide of Al and Ti 1.5 eV too high. So a change in the barrier for electrons between insulators was no better than predicting none.", "caveats": ["By our own rule, a cell is partly crystallised if its cations' strongest Bragg peak is over half a perfect crystal's. Glassy ones have 0.15 to 0.4 of it, and some lie between.", "The hybrid's gaps of these glasses can miss those of real films by about 2 eV either way. Silica's is 9.9 eV against a measured 8.9 (Afanas'ev and Stesmans, 2000), and MgO's barriers on GaN are 2.3 eV for holes and 0.1 for electrons, against a measured 1.2 and 2.8 (Supardan and colleagues, 2019)."], "against_photoemission": "This very pair wasn't compared. In the check's Al₂O₃ on GaN, the insulator's conduction edge over the channel's valence edge is 0.13 eV above the median of 3 series of measurements (whose values span 0.8 eV), and the barrier for holes is within 0.1 eV of the median of 2 series of measurements (whose values span 0.8 eV). Nitrogen moves the valence edge, and this design may miss by another amount.", "quench_ps": 13.8, "partly_crystallised": false, "strongest_bragg_peak_of_the_cations": 0.339, "barriers_ev": {"electrons": 1.279, "holes": 0.824}, "r2scan_gap_at_one_k_point_ev": 1.894, "largest_force_left_ev_angstrom": 0.098, "structure_from_learned_potential": {"lattice_angstrom": [[9.567, 5.524, 0.0], [-9.567, 5.524, 0.0], [0.0, 0.0, 46.356]], "sites_fractional": [["Ga", 0.9989, 0.4974, 0.6033], ["Ga", 0.1665, 0.8309, 0.6045], ["Ga", 0.9937, 0.995, 0.6098], ["Ga", 0.1603, 0.324, 0.6071], ["Ga", 0.3306, 0.6646, 0.6048], ["Ga", 0.33, 0.163, 0.6063], ["Ga", 0.4983, 0.4945, 0.6056], ["Ga", 0.6601, 0.8282, 0.604], ["Ga", 0.501, 0.9962, 0.6037], ["Ga", 0.66, 0.324, 0.6066], ["Ga", 0.8329, 0.6628, 0.5998], ["Ga", 0.8309, 0.1658, 0.606], ["N", 0.1634, 0.6643, 0.5907], ["N", 0.3335, 0.9973, 0.5912], ["N", 0.1592, 0.1584, 0.5922], ["N", 0.3311, 0.4955, 0.5925], ["N", 0.4955, 0.8275, 0.5902], ["N", 0.4976, 0.3284, 0.5913], ["N", 0.6656, 0.6627, 0.5914], ["N", 0.8305, 0.9971, 0.5931], ["N", 0.6663, 0.1642, 0.5908], ["N", 0.8293, 0.4944, 0.5916], ["N", 0.9977, 0.8324, 0.5919], ["N", 0.9977, 0.3299, 0.591], ["Ga", 0.1667, 0.6667, 0.5488], ["Ga", 0.3338, 0.0006, 0.5493], ["Ga", 0.1657, 0.1657, 0.5502], ["Ga", 0.3325, 0.4988, 0.55], ["Ga", 0.499, 0.8326, 0.5486], ["Ga", 0.4995, 0.3321, 0.5496], ["Ga", 0.6651, 0.6658, 0.5486], ["Ga", 0.8343, 0.0005, 0.5502], ["Ga", 0.6672, 0.1667, 0.5491], ["Ga", 0.8325, 0.4977, 0.5486], ["Ga", 0.0012, 0.8355, 0.549], ["Ga", 0.0002, 0.3322, 0.5492], ["N", 0.0, 0.5, 0.5354], ["N", 0.1667, 0.8333, 0.5354], ["N", 0.0, 0.0, 0.5354], ["N", 0.1667, 0.3333, 0.5354], ["N", 0.3333, 0.6667, 0.5354], ["N", 0.3333, 0.1667, 0.5354], ["N", 0.5, 0.5, 0.5354], ["N", 0.6667, 0.8333, 0.5354], ["N", 0.5, 0.0, 0.5354], ["N", 0.6667, 0.3333, 0.5354], ["N", 0.8333, 0.6667, 0.5354], ["N", 0.8333, 0.1667, 0.5354], ["Ga", 0.0, 0.5, 0.4932], ["Ga", 0.1667, 0.8333, 0.4932], ["Ga", 0.0, 0.0, 0.4932], ["Ga", 0.1667, 0.3333, 0.4932], ["Ga", 0.3333, 0.6667, 0.4932], ["Ga", 0.3333, 0.1667, 0.4932], ["Ga", 0.5, 0.5, 0.4932], ["Ga", 0.6667, 0.8333, 0.4932], ["Ga", 0.5, 0.0, 0.4932], ["Ga", 0.6667, 0.3333, 0.4932], ["Ga", 0.8333, 0.6667, 0.4932], ["Ga", 0.8333, 0.1667, 0.4932], ["N", 0.1667, 0.6667, 0.4794], ["N", 0.3333, 1.0, 0.4794], ["N", 0.1667, 0.1667, 0.4794], ["N", 0.3333, 0.5, 0.4794], ["N", 0.5, 0.8333, 0.4794], ["N", 0.5, 0.3333, 0.4794], ["N", 0.6667, 0.6667, 0.4794], ["N", 0.8333, 1.0, 0.4794], ["N", 0.6667, 0.1667, 0.4794], ["N", 0.8333, 0.5, 0.4794], ["N", 0.0, 0.8333, 0.4794], ["N", 1.0, 0.3333, 0.4794], ["Ga", 0.1667, 0.6667, 0.4372], ["Ga", 0.3333, 1.0, 0.4372], ["Ga", 0.1667, 0.1667, 0.4372], ["Ga", 0.3333, 0.5, 0.4372], ["Ga", 0.5, 0.8333, 0.4372], ["Ga", 0.5, 0.3333, 0.4372], ["Ga", 0.6667, 0.6667, 0.4372], ["Ga", 0.8333, 1.0, 0.4372], ["Ga", 0.6667, 0.1667, 0.4372], ["Ga", 0.8333, 0.5, 0.4372], ["Ga", 0.0, 0.8333, 0.4372], ["Ga", 1.0, 0.3333, 0.4372], ["N", 0.0, 0.5, 0.4234], ["N", 0.1667, 0.8333, 0.4234], ["N", 0.0, 0.0, 0.4234], ["N", 0.1667, 0.3333, 0.4234], ["N", 0.3333, 0.6667, 0.4234], ["N", 0.3333, 0.1667, 0.4234], ["N", 0.5, 0.5, 0.4234], ["N", 0.6667, 0.8333, 0.4234], ["N", 0.5, 0.0, 0.4234], ["N", 0.6667, 0.3333, 0.4234], ["N", 0.8333, 0.6667, 0.4234], ["N", 0.8333, 0.1667, 0.4234], ["Ga", 0.0, 0.5, 0.3812], ["Ga", 0.1667, 0.8333, 0.3812], ["Ga", 0.0, 0.0, 0.3812], ["Ga", 0.1667, 0.3333, 0.3812], ["Ga", 0.3333, 0.6667, 0.3812], ["Ga", 0.3333, 0.1667, 0.3812], ["Ga", 0.5, 0.5, 0.3812], ["Ga", 0.6667, 0.8333, 0.3812], ["Ga", 0.5, 0.0, 0.3812], ["Ga", 0.6667, 0.3333, 0.3812], ["Ga", 0.8333, 0.6667, 0.3812], ["Ga", 0.8333, 0.1667, 0.3812], ["N", 0.1667, 0.6667, 0.3674], ["N", 0.3333, 1.0, 0.3674], ["N", 0.1667, 0.1667, 0.3674], ["N", 0.3333, 0.5, 0.3674], ["N", 0.5, 0.8333, 0.3674], ["N", 0.5, 0.3333, 0.3674], ["N", 0.6667, 0.6667, 0.3674], ["N", 0.8333, 1.0, 0.3674], ["N", 0.6667, 0.1667, 0.3674], ["N", 0.8333, 0.5, 0.3674], ["N", 0.0, 0.8333, 0.3674], ["N", 1.0, 0.3333, 0.3674], ["H", 0.3333, 1.0, 0.3453], ["H", 0.1667, 0.1667, 0.3453], ["H", 0.3333, 0.5, 0.3453], ["H", 0.5, 0.8333, 0.3453], ["H", 0.6667, 0.6667, 0.3453], ["H", 0.6667, 0.1667, 0.3453], ["H", 0.8333, 0.5, 0.3453], ["H", 0.0, 0.8333, 0.3453], ["H", 1.0, 0.3333, 0.3453], ["Ga", 0.002, 0.5007, 0.9973], ["Ga", 0.1708, 0.836, 0.0008], ["Ga", 0.0022, 0.0035, 0.002], ["Ga", 0.1706, 0.3391, 0.0029], ["Ga", 0.3385, 0.6721, 0.9997], ["Ga", 0.332, 0.1654, 0.0016], ["Ga", 0.5091, 0.5017, 0.9989], ["Ga", 0.6701, 0.8343, 0.9989], ["Ga", 0.5025, 0.9972, 0.0017], ["Ga", 0.6742, 0.3382, 0.0011], ["Ga", 0.8391, 0.6735, 0.9988], ["Ga", 0.835, 0.1672, 0.9981], ["N", 0.1672, 0.668, 0.0138], ["N", 0.3362, 0.0001, 0.0145], ["N", 0.1679, 0.1693, 0.0145], ["N", 0.3422, 0.5031, 0.0136], ["N", 0.5052, 0.8339, 0.0149], ["N", 0.5021, 0.3325, 0.0133], ["N", 0.6719, 0.6684, 0.0137], ["N", 0.8359, 0.0016, 0.0143], ["N", 0.6695, 0.1688, 0.0136], ["N", 0.8391, 0.5064, 0.0133], ["N", 0.0043, 0.8379, 0.0138], ["N", 0.9996, 0.3356, 0.0139], ["Ga", 0.1664, 0.6661, 0.0556], ["Ga", 0.3337, 0.9994, 0.0565], ["Ga", 0.1666, 0.1669, 0.0567], ["Ga", 0.3355, 0.5012, 0.0559], ["Ga", 0.5008, 0.8328, 0.0563], ["Ga", 0.5006, 0.334, 0.0559], ["Ga", 0.6675, 0.6672, 0.0556], ["Ga", 0.833, 0.0002, 0.056], ["Ga", 0.6677, 0.1671, 0.0558], ["Ga", 0.8352, 0.5015, 0.0556], ["Ga", 0.0002, 0.8333, 0.0562], ["Ga", 0.9988, 0.3337, 0.0557], ["N", 0.0, 0.5, 0.0698], ["N", 0.1667, 0.8333, 0.0698], ["N", 0.0, 0.0, 0.0698], ["N", 0.1667, 0.3333, 0.0698], ["N", 0.3333, 0.6667, 0.0698], ["N", 0.3333, 0.1667, 0.0698], ["N", 0.5, 0.5, 0.0698], ["N", 0.6667, 0.8333, 0.0698], ["N", 0.5, 0.0, 0.0698], ["N", 0.6667, 0.3333, 0.0698], ["N", 0.8333, 0.6667, 0.0698], ["N", 0.8333, 0.1667, 0.0698], ["Ga", 0.0, 0.5, 0.1121], ["Ga", 0.1667, 0.8333, 0.1121], ["Ga", 0.0, 0.0, 0.1121], ["Ga", 0.1667, 0.3333, 0.1121], ["Ga", 0.3333, 0.6667, 0.1121], ["Ga", 0.3333, 0.1667, 0.1121], ["Ga", 0.5, 0.5, 0.1121], ["Ga", 0.6667, 0.8333, 0.1121], ["Ga", 0.5, 0.0, 0.1121], ["Ga", 0.6667, 0.3333, 0.1121], ["Ga", 0.8333, 0.6667, 0.1121], ["Ga", 0.8333, 0.1667, 0.1121], ["N", 0.1667, 0.6667, 0.1259], ["N", 0.3333, 1.0, 0.1259], ["N", 0.1667, 0.1667, 0.1259], ["N", 0.3333, 0.5, 0.1259], ["N", 0.5, 0.8333, 0.1259], ["N", 0.5, 0.3333, 0.1259], ["N", 0.6667, 0.6667, 0.1259], ["N", 0.8333, 1.0, 0.1259], ["N", 0.6667, 0.1667, 0.1259], ["N", 0.8333, 0.5, 0.1259], ["N", 0.0, 0.8333, 0.1259], ["N", 1.0, 0.3333, 0.1259], ["Ga", 0.1667, 0.6667, 0.1681], ["Ga", 0.3333, 1.0, 0.1681], ["Ga", 0.1667, 0.1667, 0.1681], ["Ga", 0.3333, 0.5, 0.1681], ["Ga", 0.5, 0.8333, 0.1681], ["Ga", 0.5, 0.3333, 0.1681], ["Ga", 0.6667, 0.6667, 0.1681], ["Ga", 0.8333, 1.0, 0.1681], ["Ga", 0.6667, 0.1667, 0.1681], ["Ga", 0.8333, 0.5, 0.1681], ["Ga", 0.0, 0.8333, 0.1681], ["Ga", 1.0, 0.3333, 0.1681], ["N", 0.0, 0.5, 0.1819], ["N", 0.1667, 0.8333, 0.1819], ["N", 0.0, 0.0, 0.1819], ["N", 0.1667, 0.3333, 0.1819], ["N", 0.3333, 0.6667, 0.1819], ["N", 0.3333, 0.1667, 0.1819], ["N", 0.5, 0.5, 0.1819], ["N", 0.6667, 0.8333, 0.1819], ["N", 0.5, 0.0, 0.1819], ["N", 0.6667, 0.3333, 0.1819], ["N", 0.8333, 0.6667, 0.1819], ["N", 0.8333, 0.1667, 0.1819], ["Ga", 0.0, 0.5, 0.2241], ["Ga", 0.1667, 0.8333, 0.2241], ["Ga", 0.0, 0.0, 0.2241], ["Ga", 0.1667, 0.3333, 0.2241], ["Ga", 0.3333, 0.6667, 0.2241], ["Ga", 0.3333, 0.1667, 0.2241], ["Ga", 0.5, 0.5, 0.2241], ["Ga", 0.6667, 0.8333, 0.2241], ["Ga", 0.5, 0.0, 0.2241], ["Ga", 0.6667, 0.3333, 0.2241], ["Ga", 0.8333, 0.6667, 0.2241], ["Ga", 0.8333, 0.1667, 0.2241], ["N", 0.1667, 0.6667, 0.2379], ["N", 0.3333, 1.0, 0.2379], ["N", 0.1667, 0.1667, 0.2379], ["N", 0.3333, 0.5, 0.2379], ["N", 0.5, 0.8333, 0.2379], ["N", 0.5, 0.3333, 0.2379], ["N", 0.6667, 0.6667, 0.2379], ["N", 0.8333, 1.0, 0.2379], ["N", 0.6667, 0.1667, 0.2379], ["N", 0.8333, 0.5, 0.2379], ["N", 0.0, 0.8333, 0.2379], ["N", 1.0, 0.3333, 0.2379], ["H", 0.3333, 1.0, 0.2599], ["H", 0.1667, 0.1667, 0.2599], ["H", 0.3333, 0.5, 0.2599], ["H", 0.5, 0.8333, 0.2599], ["H", 0.6667, 0.6667, 0.2599], ["H", 0.6667, 0.1667, 0.2599], ["H", 0.8333, 0.5, 0.2599], ["H", 0.0, 0.8333, 0.2599], ["H", 1.0, 0.3333, 0.2599], ["Al", 0.7529, 0.2952, 0.7261], ["Al", 0.6368, 0.0959, 0.7816], ["Al", 0.3112, 0.1244, 0.8903], ["O", 0.5077, 0.4136, 0.8351], ["N", 0.9621, 0.2993, 0.8195], ["O", 0.1832, 0.1841, 0.706], ["O", 0.9168, 0.0962, 0.7228], ["O", 0.7577, 0.2454, 0.7631], ["O", 0.752, 0.4533, 0.7312], ["O", 0.552, 0.5111, 0.9586], ["N", 0.8355, 0.15, 0.9575], ["N", 0.1485, 0.3282, 0.6481], ["N", 0.0416, 0.6628, 0.7155], ["Al", 0.8562, 0.6162, 0.7109], ["Al", 0.6488, 0.4092, 0.8161], ["Al", 0.9883, 0.6956, 0.8072], ["Al", 0.7224, 0.7704, 0.8813], ["O", 0.2506, 0.5408, 0.9114], ["O", 0.0344, 0.6597, 0.7749], ["O", 0.645, 0.8523, 0.8613], ["Y", 0.8568, 0.3237, 0.9214], ["O", 0.4622, 0.6645, 0.7646], ["Al", 0.8977, 0.1143, 0.8122], ["Y", 0.9644, 0.6174, 0.8734], ["Al", 0.1515, 0.4334, 0.8819], ["O", 0.7701, 0.4866, 0.9096], ["O", 0.5045, 0.9877, 0.858], ["O", 0.5166, 0.3496, 0.693], ["Al", 0.25, 0.6729, 0.8237], ["O", 0.5528, 0.349, 0.7831], ["O", 0.028, 0.2624, 0.9134], ["O", 0.8432, 0.8906, 0.9066], ["O", 0.1461, 0.0698, 0.9065], ["O", 0.5148, 0.4843, 0.6452], ["Al", 0.1764, 0.5026, 0.947], ["Al", 0.3289, 0.5069, 0.7773], ["Y", 0.0989, 0.2399, 0.7456], ["Y", 0.9635, 0.1417, 0.6763], ["O", 0.1548, 0.3387, 0.9626], ["O", 0.8207, 0.7244, 0.8574], ["O", 0.8282, 0.5402, 0.8121], ["Al", 0.3185, 0.2812, 0.8329], ["N", 0.0135, 0.5122, 0.9555], ["O", 0.3125, 0.1382, 0.9623], ["O", 0.3622, 0.1485, 0.8536], ["O", 0.3233, 0.3993, 0.7485], ["Al", 0.0919, 0.0039, 0.7863], ["O", 0.5827, 0.9521, 0.7562], ["O", 0.6298, 0.8003, 0.6431], ["O", 0.1586, 0.8403, 0.644], ["O", 0.6866, 0.3583, 0.9602], ["Al", 0.1606, 0.9905, 0.659], ["Al", 0.601, 0.8651, 0.8246], ["O", 0.9793, 0.081, 0.7815], ["N", 0.677, 0.2982, 0.8438], ["O", 0.1099, 0.7035, 0.833], ["N", 0.7978, 0.6034, 0.6734], ["O", 0.449, 0.276, 0.9061], ["O", 0.1548, 0.8439, 0.9591], ["N", 0.3183, 0.1506, 0.6467], ["O", 0.2567, 0.1358, 0.8015], ["O", 0.0394, 0.4017, 0.7448], ["Al", 0.8448, 0.2902, 0.8519], ["O", 0.9244, 0.0101, 0.8373], ["O", 0.8838, 0.3528, 0.6971], ["N", 0.6693, 0.318, 0.6475], ["O", 0.4924, 0.0941, 0.7997], ["O", 0.2841, 0.3828, 0.8057], ["Y", 0.5915, 0.4281, 0.8781], ["Al", 0.7079, 0.5171, 0.9439], ["Al", 0.576, 0.9701, 0.7171], ["Y", 0.9961, 0.1057, 0.8798], ["O", 0.3234, 0.0036, 0.915], ["O", 0.8379, 0.1901, 0.6465], ["Al", 0.1265, 0.7812, 0.7475], ["Y", 0.2184, 0.7599, 0.6812], ["Y", 0.3257, 0.3274, 0.6705], ["O", 0.1976, 0.5452, 0.7948], ["O", 0.6514, 0.1225, 0.9151], ["N", 0.9712, 0.4243, 0.8779], ["N", 0.6818, 0.8418, 0.9582], ["O", 0.299, 0.8157, 0.7517], ["N", 0.1852, 0.2948, 0.8587], ["O", 0.3898, 0.1733, 0.7433], ["O", 0.4374, 0.8869, 0.692], ["O", 0.2994, 0.6592, 0.6444], ["O", 0.2337, 0.5532, 0.8503], ["Al", 0.408, 0.1737, 0.781], ["N", 0.3288, 0.6644, 0.96], ["O", 0.4236, 0.7981, 0.8102], ["Al", 0.1817, 0.0075, 0.9401], ["Y", 0.5252, 0.4089, 0.7386], ["N", 0.6796, 0.9058, 0.6981], ["Al", 0.0415, 0.4963, 0.7144], ["Al", 0.1617, 0.4929, 0.6556], ["O", 0.9843, 0.8497, 0.8068], ["Al", 0.5597, 0.8783, 0.6656], ["N", 0.1137, 0.9453, 0.7512], ["Al", 0.8396, 0.3452, 0.6588], ["Al", 0.5097, 0.1273, 0.8403], ["Al", 0.4219, 0.7945, 0.7698], ["Al", 0.6574, 0.9936, 0.9435], ["O", 0.2413, 0.9776, 0.6928], ["Y", 0.786, 0.8988, 0.7435], ["O", 0.1816, 0.5341, 0.6922], ["O", 0.7999, 0.7352, 0.7231], ["Al", 0.0105, 0.1836, 0.9474], ["O", 0.5067, 0.9901, 0.9616], ["O", 0.0891, 0.7193, 0.9097], ["Y", 0.5072, 0.1743, 0.9396], ["N", 0.856, 0.6902, 0.9559], ["Y", 0.9496, 0.4347, 0.7834], ["Y", 0.497, 0.6513, 0.934], ["Y", 0.7802, 0.7901, 0.6736], ["Al", 0.842, 0.8518, 0.9439], ["Al", 0.1574, 0.3948, 0.8275], ["O", 0.0121, 0.0124, 0.9572], ["Y", 0.4845, 0.1258, 0.6721], ["Al", 0.0129, 0.675, 0.9445], ["O", 0.6027, 0.6147, 0.8979], ["N", 0.9865, 0.9755, 0.6522], ["Al", 0.6383, 0.4519, 0.664], ["O", 0.7101, 0.0408, 0.8086], ["O", 0.5416, 0.8662, 0.9128], ["O", 0.6971, 0.798, 0.8063], ["O", 0.8015, 0.1316, 0.8712], ["O", 0.6164, 0.1441, 0.7114], ["Al", 0.6282, 0.9972, 0.8828], ["Y", 0.3182, 0.8069, 0.9248], ["Al", 0.8405, 0.8327, 0.827], ["O", 0.0006, 0.4868, 0.6444], ["O", 0.5232, 0.988, 0.643], ["Al", 0.2294, 0.065, 0.7237]]}, "structure_after_r2scan": {"lattice_angstrom": [[9.567, 5.524, 0.0], [-9.567, 5.524, 0.0], [0.0, 0.0, 46.356]], "sites_fractional": [["Ga", 0.9984, 0.4979, 0.6033], ["Ga", 0.1669, 0.8317, 0.6047], ["Ga", 0.9945, 0.9965, 0.6099], ["Ga", 0.1601, 0.325, 0.6071], ["Ga", 0.3305, 0.6654, 0.6048], ["Ga", 0.3299, 0.1642, 0.6065], ["Ga", 0.498, 0.4957, 0.6056], ["Ga", 0.6599, 0.8294, 0.604], ["Ga", 0.501, 0.9973, 0.6039], ["Ga", 0.6595, 0.3246, 0.6066], ["Ga", 0.8332, 0.6633, 0.6012], ["Ga", 0.8311, 0.1669, 0.6061], ["N", 0.1631, 0.665, 0.5906], ["N", 0.3338, 0.9984, 0.5913], ["N", 0.1596, 0.1597, 0.5921], ["N", 0.3312, 0.4967, 0.5923], ["N", 0.4953, 0.8286, 0.5902], ["N", 0.4976, 0.3297, 0.5913], ["N", 0.666, 0.6639, 0.5916], ["N", 0.8307, 0.9982, 0.5931], ["N", 0.6664, 0.1647, 0.5908], ["N", 0.8291, 0.4952, 0.5916], ["N", 0.9979, 0.8327, 0.5921], ["N", 0.9974, 0.3307, 0.5908], ["Ga", 0.1666, 0.6669, 0.5489], ["Ga", 0.3339, 0.0007, 0.5495], ["Ga", 0.1656, 0.1658, 0.5503], ["Ga", 0.3325, 0.4989, 0.55], ["Ga", 0.4988, 0.8328, 0.5487], ["Ga", 0.4994, 0.3322, 0.5497], ["Ga", 0.6656, 0.6659, 0.5489], ["Ga", 0.8344, 0.0008, 0.5503], ["Ga", 0.6672, 0.1667, 0.5492], ["Ga", 0.8324, 0.4983, 0.5489], ["Ga", 0.0007, 0.8351, 0.5494], ["Ga", 0.0001, 0.3323, 0.5493], ["N", 0.0, 0.5, 0.5354], ["N", 0.1667, 0.8333, 0.5354], ["N", 0.0, 0.0, 0.5354], ["N", 0.1667, 0.3333, 0.5354], ["N", 0.3333, 0.6667, 0.5354], ["N", 0.3333, 0.1667, 0.5354], ["N", 0.5, 0.5, 0.5354], ["N", 0.6667, 0.8333, 0.5354], ["N", 0.5, 0.0, 0.5354], ["N", 0.6667, 0.3333, 0.5354], ["N", 0.8333, 0.6667, 0.5354], ["N", 0.8333, 0.1667, 0.5354], ["Ga", 0.0, 0.5, 0.4932], ["Ga", 0.1667, 0.8333, 0.4932], ["Ga", 0.0, 0.0, 0.4932], ["Ga", 0.1667, 0.3333, 0.4932], ["Ga", 0.3333, 0.6667, 0.4932], ["Ga", 0.3333, 0.1667, 0.4932], ["Ga", 0.5, 0.5, 0.4932], ["Ga", 0.6667, 0.8333, 0.4932], ["Ga", 0.5, 0.0, 0.4932], ["Ga", 0.6667, 0.3333, 0.4932], ["Ga", 0.8333, 0.6667, 0.4932], ["Ga", 0.8333, 0.1667, 0.4932], ["N", 0.1667, 0.6667, 0.4794], ["N", 0.3333, 1.0, 0.4794], ["N", 0.1667, 0.1667, 0.4794], ["N", 0.3333, 0.5, 0.4794], ["N", 0.5, 0.8333, 0.4794], ["N", 0.5, 0.3333, 0.4794], ["N", 0.6667, 0.6667, 0.4794], ["N", 0.8333, 1.0, 0.4794], ["N", 0.6667, 0.1667, 0.4794], ["N", 0.8333, 0.5, 0.4794], ["N", 0.0, 0.8333, 0.4794], ["N", 1.0, 0.3333, 0.4794], ["Ga", 0.1667, 0.6667, 0.4372], ["Ga", 0.3333, 1.0, 0.4372], ["Ga", 0.1667, 0.1667, 0.4372], ["Ga", 0.3333, 0.5, 0.4372], ["Ga", 0.5, 0.8333, 0.4372], ["Ga", 0.5, 0.3333, 0.4372], ["Ga", 0.6667, 0.6667, 0.4372], ["Ga", 0.8333, 1.0, 0.4372], ["Ga", 0.6667, 0.1667, 0.4372], ["Ga", 0.8333, 0.5, 0.4372], ["Ga", 0.0, 0.8333, 0.4372], ["Ga", 1.0, 0.3333, 0.4372], ["N", 0.0, 0.5, 0.4234], ["N", 0.1667, 0.8333, 0.4234], ["N", 0.0, 0.0, 0.4234], ["N", 0.1667, 0.3333, 0.4234], ["N", 0.3333, 0.6667, 0.4234], ["N", 0.3333, 0.1667, 0.4234], ["N", 0.5, 0.5, 0.4234], ["N", 0.6667, 0.8333, 0.4234], ["N", 0.5, 0.0, 0.4234], ["N", 0.6667, 0.3333, 0.4234], ["N", 0.8333, 0.6667, 0.4234], ["N", 0.8333, 0.1667, 0.4234], ["Ga", 0.0, 0.5, 0.3812], ["Ga", 0.1667, 0.8333, 0.3812], ["Ga", 0.0, 0.0, 0.3812], ["Ga", 0.1667, 0.3333, 0.3812], ["Ga", 0.3333, 0.6667, 0.3812], ["Ga", 0.3333, 0.1667, 0.3812], ["Ga", 0.5, 0.5, 0.3812], ["Ga", 0.6667, 0.8333, 0.3812], ["Ga", 0.5, 0.0, 0.3812], ["Ga", 0.6667, 0.3333, 0.3812], ["Ga", 0.8333, 0.6667, 0.3812], ["Ga", 0.8333, 0.1667, 0.3812], ["N", 0.1667, 0.6667, 0.3674], ["N", 0.3333, 1.0, 0.3674], ["N", 0.1667, 0.1667, 0.3674], ["N", 0.3333, 0.5, 0.3674], ["N", 0.5, 0.8333, 0.3674], ["N", 0.5, 0.3333, 0.3674], ["N", 0.6667, 0.6667, 0.3674], ["N", 0.8333, 1.0, 0.3674], ["N", 0.6667, 0.1667, 0.3674], ["N", 0.8333, 0.5, 0.3674], ["N", 0.0, 0.8333, 0.3674], ["N", 1.0, 0.3333, 0.3674], ["H", 0.3333, 1.0, 0.3453], ["H", 0.1667, 0.1667, 0.3453], ["H", 0.3333, 0.5, 0.3453], ["H", 0.5, 0.8333, 0.3453], ["H", 0.6667, 0.6667, 0.3453], ["H", 0.6667, 0.1667, 0.3453], ["H", 0.8333, 0.5, 0.3453], ["H", 0.0, 0.8333, 0.3453], ["H", 1.0, 0.3333, 0.3453], ["Ga", 0.0018, 0.502, 0.9971], ["Ga", 0.1705, 0.8371, 0.0006], ["Ga", 0.0019, 0.0047, 0.0016], ["Ga", 0.1706, 0.3405, 0.0026], ["Ga", 0.338, 0.6733, 0.9994], ["Ga", 0.3317, 0.1665, 0.0014], ["Ga", 0.509, 0.5028, 0.9988], ["Ga", 0.6697, 0.8354, 0.9988], ["Ga", 0.502, 0.9983, 0.0016], ["Ga", 0.6741, 0.3393, 0.0009], ["Ga", 0.8386, 0.6747, 0.9986], ["Ga", 0.8347, 0.1679, 0.998], ["N", 0.167, 0.6694, 0.0137], ["N", 0.3358, 0.0011, 0.0144], ["N", 0.1675, 0.1703, 0.0143], ["N", 0.3422, 0.5042, 0.0135], ["N", 0.5049, 0.8351, 0.0148], ["N", 0.502, 0.3335, 0.0132], ["N", 0.6717, 0.6694, 0.0136], ["N", 0.8362, 0.0026, 0.0142], ["N", 0.6694, 0.17, 0.0135], ["N", 0.8389, 0.5076, 0.0132], ["N", 0.0042, 0.8393, 0.0136], ["N", 0.9997, 0.3369, 0.0139], ["Ga", 0.1662, 0.6663, 0.0555], ["Ga", 0.3336, 0.9995, 0.0564], ["Ga", 0.1663, 0.167, 0.0566], ["Ga", 0.3356, 0.5014, 0.0557], ["Ga", 0.5007, 0.833, 0.0562], ["Ga", 0.5006, 0.3341, 0.0558], ["Ga", 0.6675, 0.6674, 0.0556], ["Ga", 0.833, 0.0003, 0.0559], ["Ga", 0.6676, 0.1672, 0.0558], ["Ga", 0.8353, 0.5018, 0.0555], ["Ga", 0.0, 0.8335, 0.056], ["Ga", 0.9987, 0.3339, 0.0557], ["N", 0.0, 0.5, 0.0698], ["N", 0.1667, 0.8333, 0.0698], ["N", 0.0, 0.0, 0.0698], ["N", 0.1667, 0.3333, 0.0698], ["N", 0.3333, 0.6667, 0.0698], ["N", 0.3333, 0.1667, 0.0698], ["N", 0.5, 0.5, 0.0698], ["N", 0.6667, 0.8333, 0.0698], ["N", 0.5, 0.0, 0.0698], ["N", 0.6667, 0.3333, 0.0698], ["N", 0.8333, 0.6667, 0.0698], ["N", 0.8333, 0.1667, 0.0698], ["Ga", 0.0, 0.5, 0.1121], ["Ga", 0.1667, 0.8333, 0.1121], ["Ga", 0.0, 0.0, 0.1121], ["Ga", 0.1667, 0.3333, 0.1121], ["Ga", 0.3333, 0.6667, 0.1121], ["Ga", 0.3333, 0.1667, 0.1121], ["Ga", 0.5, 0.5, 0.1121], ["Ga", 0.6667, 0.8333, 0.1121], ["Ga", 0.5, 0.0, 0.1121], ["Ga", 0.6667, 0.3333, 0.1121], ["Ga", 0.8333, 0.6667, 0.1121], ["Ga", 0.8333, 0.1667, 0.1121], ["N", 0.1667, 0.6667, 0.1259], ["N", 0.3333, 1.0, 0.1259], ["N", 0.1667, 0.1667, 0.1259], ["N", 0.3333, 0.5, 0.1259], ["N", 0.5, 0.8333, 0.1259], ["N", 0.5, 0.3333, 0.1259], ["N", 0.6667, 0.6667, 0.1259], ["N", 0.8333, 1.0, 0.1259], ["N", 0.6667, 0.1667, 0.1259], ["N", 0.8333, 0.5, 0.1259], ["N", 0.0, 0.8333, 0.1259], ["N", 1.0, 0.3333, 0.1259], ["Ga", 0.1667, 0.6667, 0.1681], ["Ga", 0.3333, 1.0, 0.1681], ["Ga", 0.1667, 0.1667, 0.1681], ["Ga", 0.3333, 0.5, 0.1681], ["Ga", 0.5, 0.8333, 0.1681], ["Ga", 0.5, 0.3333, 0.1681], ["Ga", 0.6667, 0.6667, 0.1681], ["Ga", 0.8333, 1.0, 0.1681], ["Ga", 0.6667, 0.1667, 0.1681], ["Ga", 0.8333, 0.5, 0.1681], ["Ga", 0.0, 0.8333, 0.1681], ["Ga", 1.0, 0.3333, 0.1681], ["N", 0.0, 0.5, 0.1819], ["N", 0.1667, 0.8333, 0.1819], ["N", 0.0, 0.0, 0.1819], ["N", 0.1667, 0.3333, 0.1819], ["N", 0.3333, 0.6667, 0.1819], ["N", 0.3333, 0.1667, 0.1819], ["N", 0.5, 0.5, 0.1819], ["N", 0.6667, 0.8333, 0.1819], ["N", 0.5, 0.0, 0.1819], ["N", 0.6667, 0.3333, 0.1819], ["N", 0.8333, 0.6667, 0.1819], ["N", 0.8333, 0.1667, 0.1819], ["Ga", 0.0, 0.5, 0.2241], ["Ga", 0.1667, 0.8333, 0.2241], ["Ga", 0.0, 0.0, 0.2241], ["Ga", 0.1667, 0.3333, 0.2241], ["Ga", 0.3333, 0.6667, 0.2241], ["Ga", 0.3333, 0.1667, 0.2241], ["Ga", 0.5, 0.5, 0.2241], ["Ga", 0.6667, 0.8333, 0.2241], ["Ga", 0.5, 0.0, 0.2241], ["Ga", 0.6667, 0.3333, 0.2241], ["Ga", 0.8333, 0.6667, 0.2241], ["Ga", 0.8333, 0.1667, 0.2241], ["N", 0.1667, 0.6667, 0.2379], ["N", 0.3333, 1.0, 0.2379], ["N", 0.1667, 0.1667, 0.2379], ["N", 0.3333, 0.5, 0.2379], ["N", 0.5, 0.8333, 0.2379], ["N", 0.5, 0.3333, 0.2379], ["N", 0.6667, 0.6667, 0.2379], ["N", 0.8333, 1.0, 0.2379], ["N", 0.6667, 0.1667, 0.2379], ["N", 0.8333, 0.5, 0.2379], ["N", 0.0, 0.8333, 0.2379], ["N", 1.0, 0.3333, 0.2379], ["H", 0.3333, 1.0, 0.2599], ["H", 0.1667, 0.1667, 0.2599], ["H", 0.3333, 0.5, 0.2599], ["H", 0.5, 0.8333, 0.2599], ["H", 0.6667, 0.6667, 0.2599], ["H", 0.6667, 0.1667, 0.2599], ["H", 0.8333, 0.5, 0.2599], ["H", 0.0, 0.8333, 0.2599], ["H", 1.0, 0.3333, 0.2599], ["Al", 0.7574, 0.301, 0.7264], ["Al", 0.6373, 0.1006, 0.7819], ["Al", 0.3097, 0.1265, 0.89], ["O", 0.5054, 0.4174, 0.8344], ["N", 0.9606, 0.3022, 0.8192], ["O", 0.1833, 0.1872, 0.7062], ["O", 0.9226, 0.1099, 0.7238], ["O", 0.7578, 0.2508, 0.7634], ["O", 0.7542, 0.4586, 0.7305], ["O", 0.5517, 0.5132, 0.9585], ["N", 0.8342, 0.1508, 0.9574], ["N", 0.148, 0.3294, 0.6479], ["N", 0.0439, 0.6676, 0.7147], ["Al", 0.8583, 0.6194, 0.7096], ["Al", 0.6477, 0.4127, 0.8159], ["Al", 0.9872, 0.6987, 0.8071], ["Al", 0.7182, 0.774, 0.881], ["O", 0.2493, 0.5433, 0.9109], ["O", 0.0299, 0.6629, 0.7743], ["O", 0.64, 0.8545, 0.8606], ["Y", 0.8552, 0.3258, 0.9207], ["O", 0.4594, 0.6729, 0.7642], ["Al", 0.8962, 0.1165, 0.8122], ["Y", 0.962, 0.619, 0.8732], ["Al", 0.1513, 0.4375, 0.8811], ["O", 0.767, 0.4877, 0.9094], ["O", 0.4961, 0.9937, 0.8599], ["O", 0.5165, 0.3526, 0.6928], ["Al", 0.2509, 0.6781, 0.8237], ["O", 0.5532, 0.3504, 0.7828], ["O", 0.0266, 0.2648, 0.9133], ["O", 0.8396, 0.8939, 0.9064], ["O", 0.1448, 0.0723, 0.9063], ["O", 0.5133, 0.4854, 0.6451], ["Al", 0.1747, 0.5039, 0.9464], ["Al", 0.3304, 0.514, 0.7768], ["Y", 0.105, 0.2476, 0.7468], ["Y", 0.9613, 0.143, 0.6773], ["O", 0.153, 0.3408, 0.9625], ["O", 0.8164, 0.7265, 0.8574], ["O", 0.8265, 0.5446, 0.8123], ["Al", 0.316, 0.2853, 0.8324], ["N", 0.0128, 0.5144, 0.9553], ["O", 0.3115, 0.1395, 0.9622], ["O", 0.3584, 0.1534, 0.8531], ["O", 0.3293, 0.41, 0.7475], ["Al", 0.09, 0.0059, 0.7862], ["O", 0.583, 0.959, 0.7561], ["O", 0.6302, 0.8058, 0.643], ["O", 0.1631, 0.8439, 0.6442], ["O", 0.6853, 0.36, 0.9602], ["Al", 0.1611, 0.992, 0.6592], ["Al", 0.6019, 0.864, 0.8234], ["O", 0.9774, 0.0821, 0.7816], ["N", 0.6748, 0.301, 0.8434], ["O", 0.109, 0.7061, 0.8327], ["N", 0.7986, 0.6053, 0.6719], ["O", 0.4486, 0.2776, 0.9057], ["O", 0.154, 0.8458, 0.959], ["N", 0.3176, 0.1536, 0.6469], ["O", 0.2552, 0.1386, 0.8008], ["O", 0.0405, 0.4071, 0.7451], ["Al", 0.8423, 0.2924, 0.8517], ["O", 0.9211, 0.0116, 0.8373], ["O", 0.8862, 0.3571, 0.697], ["N", 0.6677, 0.3187, 0.6474], ["O", 0.4908, 0.0958, 0.7999], ["O", 0.2797, 0.3837, 0.8043], ["Y", 0.589, 0.4319, 0.8775], ["Al", 0.7066, 0.5182, 0.9437], ["Al", 0.5868, 0.98, 0.7173], ["Y", 0.9953, 0.1104, 0.8795], ["O", 0.3216, 0.0058, 0.9149], ["O", 0.837, 0.1906, 0.6464], ["Al", 0.1225, 0.7847, 0.7471], ["Y", 0.2257, 0.7641, 0.6815], ["Y", 0.3242, 0.3303, 0.6709], ["O", 0.1971, 0.5495, 0.795], ["O", 0.6502, 0.1238, 0.9151], ["N", 0.9705, 0.4272, 0.8773], ["N", 0.6807, 0.8434, 0.9582], ["O", 0.296, 0.8237, 0.752], ["N", 0.1841, 0.3004, 0.8581], ["O", 0.3871, 0.1743, 0.7433], ["O", 0.4458, 0.8913, 0.6927], ["O", 0.2963, 0.6592, 0.644], ["O", 0.2354, 0.5581, 0.85], ["Al", 0.4074, 0.1753, 0.7809], ["N", 0.3272, 0.6654, 0.9598], ["O", 0.4244, 0.8035, 0.8101], ["Al", 0.1811, 0.0097, 0.9399], ["Y", 0.5266, 0.4103, 0.7385], ["N", 0.6933, 0.9205, 0.6974], ["Al", 0.0438, 0.5006, 0.7144], ["Al", 0.1599, 0.4939, 0.6556], ["O", 0.9856, 0.8535, 0.8071], ["Al", 0.5694, 0.8904, 0.6659], ["N", 0.1054, 0.9474, 0.7505], ["Al", 0.8383, 0.3455, 0.659], ["Al", 0.506, 0.1302, 0.8405], ["Al", 0.4209, 0.8035, 0.7695], ["Al", 0.6563, 0.9951, 0.9433], ["O", 0.2424, 0.9803, 0.693], ["Y", 0.8006, 0.9077, 0.7433], ["O", 0.1826, 0.5362, 0.6921], ["O", 0.8049, 0.7415, 0.7215], ["Al", 0.0094, 0.1861, 0.9471], ["O", 0.5057, 0.9917, 0.9615], ["O", 0.0876, 0.7209, 0.9094], ["Y", 0.5064, 0.176, 0.9391], ["N", 0.8554, 0.6923, 0.9556], ["Y", 0.9489, 0.439, 0.7835], ["Y", 0.4949, 0.6521, 0.9338], ["Y", 0.7809, 0.7927, 0.6731], ["Al", 0.8402, 0.8537, 0.9436], ["Al", 0.1565, 0.4005, 0.8267], ["O", 0.011, 0.0143, 0.9571], ["Y", 0.4837, 0.1292, 0.6728], ["Al", 0.0129, 0.6776, 0.9442], ["O", 0.6, 0.6175, 0.8976], ["N", 0.9872, 0.9777, 0.6521], ["Al", 0.637, 0.4533, 0.6638], ["O", 0.7086, 0.0422, 0.8087], ["O", 0.5413, 0.8675, 0.9127], ["O", 0.699, 0.7989, 0.8054], ["O", 0.7981, 0.1341, 0.8711], ["O", 0.6211, 0.1515, 0.7112], ["Al", 0.6246, 0.9996, 0.8826], ["Y", 0.318, 0.8091, 0.9245], ["Al", 0.8406, 0.8347, 0.8269], ["O", 0.9985, 0.4858, 0.6441], ["O", 0.5224, 0.9919, 0.6433], ["Al", 0.2272, 0.067, 0.7238]]}, "definitions": "The barrier for holes is the channel's valence edge less the insulator's, and that for electrons is the insulator's conduction edge less the channel's. By our own rule, the glass's valence edge passes over one filled level for every 20 anions, which in oxides usually puts it 0.2 to 0.7 eV under the highest, and with nitrogen can put it further. Its conduction edge passes over up to as many empty levels that are spread over fewer than ten atoms.", "run_times": ["r²SCAN and HSE06 on the channel's crystal (4 atoms): 11 s on 16 vCPUs (Intel Xeon).", "melt, quench and vibrations of the glass with PET-MAD, 6 runs (118 atoms): 1,115 to 1,264 s each on 4 vCPUs (Intel Xeon).", "r²SCAN relaxation of the glass in the DFT code, 6 runs (118 atoms): 129 to 328 s each on 16 vCPUs (AMD EPYC, Intel Xeon).", "levels of the glass in the DFT code, once with HSE06 and twice with dielectric-dependent PBE0, 6 runs (118 atoms): 166 to 237 s each on 16 vCPUs (AMD EPYC).", "melt and quench of the insulator on the channel with PET-MAD, 10 runs (301 atoms): 1,020 to 1,540 s each on 16 vCPUs (AMD EPYC, Intel Xeon).", "r²SCAN relaxation of the stack in the DFT code, 10 runs (391 atoms): 407 to 665 s each on 16 vCPUs (AMD EPYC)."]}